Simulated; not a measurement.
{"formula": "Ba3(AsO4)2", "space_group": "R-3m", "property": "Seebeck coefficient against doping and temperature", "of": {"carriers": "holes"}, "method": {"name": "Boltzmann equation at a constant relaxation time, on HSE06's bands with spin–orbit coupling, as our own script fitted them to its levels and r²SCAN's", "program": "The DFT code and BoltzTraP2 26.3.1"}, "notes": ["BoltzTraP2 interpolated the bands from 74 k-points that symmetry leaves distinct, and misses further points near the edges by about 1 meV.", "Each mass is that of one parabolic band with as many holes and the same conductivity or Seebeck coefficient.", "The values without an axis are for grains of all orientations side by side.", "While one sign of carrier conducts, the coefficient depends on how the relaxation time changes with energy, and not on its length. The second set of values has scattering in proportion to the density of states, which in doped crystals missed measurements by more, nearly always falling short, and sometimes had the wrong sign.", "Doping only moves the Fermi level in the static crystal's bands, which is crude at 10²¹ per cm³. Phonon drag and polarons are left out, and whether the crystal can be so doped or so heated isn't calculated.", "The remaining notes are on the crystal's structure and ground state.", "The gap in r²SCAN is typically 20 to 30% too narrow, by our tests."], "caution": "Some of these results are doubtful; see the notes after them.", "structure": {"cell": {"a": 5.783, "c": 21.291}, "sites": [["Ba", "3a", 0, 0, 0], ["Ba", "6c", 0, 0, 0.2061], ["As", "6c", 0, 0, 0.4071], ["O", "6c", 0, 0, 0.3279], ["O", "18h", 0.1595, 0.8405, 0.5659]], "relaxed_in": "r²SCAN", "starting_structure": "a measured one from the Crystallography Open Database"}, "values": {"net_doping_per_cm3": [1e+18, 1e+19, 1e+20, 1e+21], "seebeck_coefficient_microvolt_per_K": {"300 K": [703, 505, 311, 141], "600 K": [800, 602, 404, 211], "900 K": [848, 650, 452, 255]}, "seebeck_coefficient_with_scattering_by_density_of_states_microvolt_per_K": {"300 K": [603, 406, 216, 59], "600 K": [724, 526, 329, 142], "900 K": [792, 593, 396, 203]}, "seebeck_coefficient_by_axis_microvolt_per_K": {"a": {"300 K": [706, 508, 315, 148], "600 K": [817, 619, 421, 231], "900 K": [876, 678, 480, 285]}, "c": {"300 K": [701, 504, 309, 137], "600 K": [789, 590, 393, 198], "900 K": [826, 627, 429, 231]}}, "conductivity_over_relaxation_time_1e18_per_ohm_m_s": {"300 K": [0.0072, 0.072, 0.7, 5.7], "600 K": [0.004, 0.04, 0.4, 3.6], "900 K": [0.0026, 0.026, 0.26, 2.4]}, "conductivity_over_relaxation_time_by_axis_1e18_per_ohm_m_s": {"a": {"300 K": [0.004, 0.039, 0.38, 3.2], "600 K": [0.0024, 0.024, 0.24, 2.2], "900 K": [0.0017, 0.017, 0.17, 1.7]}, "c": {"300 K": [0.014, 0.14, 1.3, 11], "600 K": [0.0073, 0.073, 0.72, 6.3], "900 K": [0.0044, 0.044, 0.44, 4.0]}}, "fermi_level_below_the_valence_band_top_eV": {"300 K": [-0.14, -0.08, -0.02, 0.05], "600 K": [-0.37, -0.25, -0.13, 0.0], "900 K": [-0.61, -0.44, -0.26, -0.07]}, "conductivity_mass_in_electron_masses": {"300 K": [3.9, 3.9, 4.0, 4.9], "600 K": [7.0, 7.0, 7.1, 7.9], "900 K": [11, 11, 11, 12]}, "seebeck_mass_in_electron_masses": {"300 K": [5.1, 5.1, 5.2, 5.6], "600 K": [5.4, 5.4, 5.4, 5.3], "900 K": [5.2, 5.2, 5.2, 5.1]}, "highest_power_factor_over_relaxation_time_1e10_W_per_m_K2_s": {"300 K": 12, "600 K": 16, "900 K": 16}, "doping_at_that_power_factor_per_cm3": {"300 K": 8e+20, "600 K": 1e+21, "900 K": 1e+21}, "seebeck_coefficient_at_that_power_factor_microvolt_per_K": {"300 K": 159, "600 K": 211, "900 K": 255}, "gap_of_these_bands_eV": 6.27}, "ground_state": {"method": "r²SCAN", "program": "dft", "energy_above_hull_meV_per_atom": 0, "magnetic_order": "none"}, "notes_on_the_results": {"notes": ["The bands are r²SCAN's, corrected by a fit to HSE06's own levels at 35 k-points. Near the edges the fit misses a point that is left out of it by about 4 meV, on average.", "The bands have a gap of 6.27 eV, against a gap of 5.15 eV in r²SCAN with spin–orbit coupling.", "Within 0.3 eV of their top, the valence bands have maxima at the zone-boundary point k = (0, 0, 1.5) (one valley), at the zone-boundary point k = (0, 0, 1.5) (one valley, 0.03 eV lower) and at the zone-boundary point k = (0, 0, 1.5) (one valley, 0.23 eV lower). Here k is in the reciprocal axes of the conventional cell. Valleys with a barrier of under 15 meV between them count as one.", "The highest power factor is sought among the dopings of 10¹⁷ to 10²¹ per cm³ that give the coefficient the carriers' own sign, and leave the Fermi level within 0.5 eV of the gap. At 600 and 900 K it is still rising at one of those limits."], "on_the_method": {"known_error": "In our only tests with gaps over 1 eV in r²SCAN, on three oxides and TiCoSb, whose gaps reach 2.2 eV, it fell short of all 14 measured coefficients, typically by a third."}}, "run_times": {"this_property": ["r²SCAN+SOC single point with band energies, 5 runs (13 atoms, 4×4×4 k-mesh): from 8 s (bands at 3 k-points) to 20 s (bands at 64 k-points) on 16 vCPUs (AMD EPYC), summing to 62 s.", "Gaussian-process model of a hybrid's correction to the bands, 3 runs: 1 to 2 s each on 4 vCPUs (AMD EPYC), summing to 5 s.", "HSE06+SOC single point with band energies, 2 runs (13 atoms, 25 k-points, light settings): 99 s (bands at 18 k-points) and 2.0 min (bands at 12 k-points) on 16 vCPUs (AMD EPYC).", "BoltzTraP2, band interpolation and Boltzmann transport (13 atoms, 15 bands, 74 irreducible k-points): 6 s on 4 vCPUs (AMD EPYC).", "BoltzTraP2, band interpolation and search for valleys (13 atoms, 15 bands, 74 irreducible k-points): 3 s on 4 vCPUs (AMD EPYC).", "Together these used 76 vCPU-minutes."]}}